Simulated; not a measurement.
{"formula": "Ti4RhPd", "space_group": "Cmmm", "property": "relaxed structure and formation energy", "method": {"name": "r²SCAN", "program": "dft", "known_error": "On alloys and other crystals with few anions or none in our tests, it missed measured formation enthalpies by 0.05 eV per atom and volumes by 1.5% on average. Its competing phases and elements may have used any of our builds. Put on one zero, their energies agreed within 0.13 meV per atom in nine of ten, but about one magnetic run in fifty ended in another state."}, "notes": ["A learned potential took the relaxation's first steps, and DFT finished it. No distortion of lower symmetry was looked for, except any that an order of spins or orbitals brings, so the crystal may be unstable against one.", "The hull is built from a list of measured and predicted phases of these elements, in the same method. Most of those were relaxed by a learned potential and then loosely by DFT, which in a few left the potential's cell as it was.", "In our tests the cohesive energies of 22 transition metals missed by 0.4 eV per atom on average, and a compound carries its elements' errors in proportion.", "The states at the Fermi level are averaged over about 0.1 eV.", "A label such as Ti1 counts that element's sites, in the structure's order.", "The formation energy is relative to ω-Ti (lower in r²SCAN than its usual form), fcc Rh and fcc Pd (ferromagnetic in r²SCAN, unlike the real metal; the moments lower that metal by about 10 meV per Pd atom)."], "caution": "Some of these results are doubtful; see the notes after them.", "structure": {"cell": {"a": 4.345, "b": 9.906, "c": 4.341}, "sites": [["Ti", "4i", 0, 0.3368, 0], ["Ti", "4j", 0, 0.1619, 0.5], ["Rh", "2a", 0, 0, 0], ["Pd", "2c", 0.5, 0, 0.5]], "relaxed_in": "r²SCAN", "before_relaxation": {"source": "a calculated one from the Open Quantum Materials Database", "space_group": "Cmmm", "cell": {"a": 4.364, "b": 9.85, "c": 4.359}, "sites": [["Ti", "4i", 0, 0.3358, 0], ["Ti", "4j", 0, 0.163, 0.5], ["Rh", "2a", 0, 0, 0], ["Pd", "2c", 0.5, 0, 0.5]]}}, "values": {"formation_energy_eV_per_atom": -0.547, "energy_above_hull_meV_per_atom": 13, "cohesive_energy_eV_per_atom": 5.26, "band_gap_eV": 0.0, "states_at_fermi_level_per_eV_per_atom": 0.65, "unenhanced_sommerfeld_coefficient_mJ_per_K2_per_mol_of_atoms": 1.54, "density_g_per_cm3": 7.12, "volume_Å3_per_atom": 15.57, "magnetic_order": "none", "dimensions_of_bonding": 3, "is_polar": false, "nearest_neighbours_Å": {"Ti–Pd": 2.7, "Ti–Rh": 2.7}, "neighbours": {"Ti1": "2 Pd at 2.71 Å, 2 Rh at 2.71 Å and 9 Ti at 2.77 to 3.23 Å", "Ti2": "2 Rh at 2.70 Å, 2 Pd at 2.70 Å and 9 Ti at 2.78 to 3.21 Å", "Rh": "8 Ti (4 at 2.70 and 4 at 2.71 Å) and 4 Pd at 3.07 Å", "Pd": "8 Ti (4 at 2.70 and 4 at 2.71 Å) and 4 Rh at 3.07 Å"}, "lowest_mixture_of_other_formulas": [{"formula": "Ti2Pd", "space_group": "I4/mmm", "share_of_atoms": 0.5, "formation_energy_eV_per_atom": -0.453, "structure_is_from": "the Materials Project"}, {"formula": "Ti2Rh", "space_group": "I4/mmm", "share_of_atoms": 0.5, "formation_energy_eV_per_atom": -0.667, "structure_is_from": "the Materials Project"}], "energy_above_that_mixture_meV_per_atom": 13}, "notes_on_the_results": {"notes": ["Another structure of this formula, one from OQMD in space group P4/mmm, lies 7 meV per atom below the crystal. That structure has a formation energy of −0.554 eV per atom and 15.6 Å³ per atom, and is listed with 6 atoms in its primitive cell. On its own mesh of k-points, that structure's gap is zero in r²SCAN.", "No lower state came from starting with parallel or opposed spins."]}, "run_times": {"relaxation_and_ground_state": ["The learned potential PET-MAD, first guess at the structure, which DFT may not use (6 atoms): 21 s on 4 vCPUs (AMD EPYC).", "r²SCAN single point, 11 runs: from 7 s (6 atoms, 320 k-points, light settings) to 27 s (12 atoms, 160 k-points, spin-polarised, light settings) on 4 vCPUs (AMD EPYC), summing to 3.0 min.", "r²SCAN relaxation (6 atoms, 420 k-points, 6 steps): 16 s on 4 vCPUs (AMD EPYC).", "r²SCAN relaxation (6 atoms, 900 k-points, 4 steps): 11 s on 16 vCPUs (AMD EPYC).", "r²SCAN single point with band energies (6 atoms, 504 k-points, bands at 370 k-points): 9 s on 16 vCPUs (AMD EPYC).", "Together these used 20 vCPU-minutes."]}}